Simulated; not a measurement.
{"formula": "Ca2AlNbO6", "space_group": "P2_1/c", "property": "the electronic and static permittivities, Born charges and optical vibrations at Γ", "method": {"name": "the dielectric response, starting from the crystal as relaxed in LDA", "program": "our DFT code", "run_in": "LDA", "as_run": ["Our DFT code calculated the response to a field and the vibrations at Γ by perturbation theory in LDA, for the relaxed crystal."], "by_quantity": ["birefringence: LDA, of the electrons alone, at long wavelengths; in size", "refractive index: LDA, of the electrons alone, at long wavelengths"], "in_general": "Perturbation theory gives the electronic permittivity and, except in most magnets, the Born charges. Where it can't take the ground state's functional, another stands in. Harmonic vibrations give the ions' part. Against measurements, r²SCAN's electronic permittivity was typically 5% off (HSE06's 2%), at worst 31% high or 66% low, and the top frequency 3%. Across 120 crystals, r²SCAN's static permittivity was typically 4% off below 20, and 21% above. Our DFT code gives the electrons' response and force constants. A repeat uses VASP. Our own scripts take slopes where runs give only forces or Berry phases, impose symmetry and sum rules, find the modes, and apply Gonze and Lee's formulas."}, "notes": ["Our DFT code calculated the response to a field and the vibrations at Γ by perturbation theory in LDA, for the relaxed crystal."], "structure": {"cell": {"a": 5.284, "b": 5.371, "c": 9.169, "beta": 125.01}, "sites": [["Ca", "4e", 0.2394, 0.042, 0.7487], ["Al", "2a", 0, 0, 0], ["Nb", "2d", 0.5, 0, 0.5], ["O", "4e", 0.164, 0.2151, 0.4597], ["O", "4e", 0.244, 0.706, 0.4589], ["O", "4e", 0.3221, 0.0189, 0.2445]], "relaxed_in": "LDA", "starting_structure": "a calculated one from the Open Quantum Materials Database"}, "values": {"electronic_permittivity": 4.62, "static_permittivity": 22.1, "refractive_index": 2.15, "birefringence": 0.022, "lowest_optical_vibration_at_Γ_in_cm⁻¹": 125, "highest_vibration_at_Γ_without_the_longitudinal_shift_in_cm⁻¹": 832, "highest_vibration_at_Γ_with_the_longitudinal_shift_in_cm⁻¹": 832}, "notes_on_the_results": {"notes": ["Electronic permittivity ε∞, with the ions held: 4.63 along b, and from 4.57 to 4.67 in the plane of a and c, with a mean of 4.62. Well below the gap and above the vibrations, the mean gives a refractive index of 2.150, and the birefringence is 0.022.", "Born charges in e, as means over directions: Ca +2.47, Al +3.92, Nb +6.23, O1 −2.50 (principal values −3.76, −1.88 and −1.86), O2 −2.53 (principal values −3.88, −1.89 and −1.81), O3 −2.52 (principal values −3.80, −1.98 and −1.76).", "Static permittivity, with the ions free and the cell held: 22.0 along b, and from 21.2 to 23.0 in the plane of a and c, with a mean of 22.1. Of the 17.5 that the ions add to the mean, 1.93 comes from the vibration at 302 cm⁻¹ (kinetic energy 50% O and 40% Nb), 1.66 from that at 181 cm⁻¹ (48% O and 39% Ca) and 1.50 from that at 319 cm⁻¹ (46% O, 37% Nb and 11% Ca). The lowest vibration that adds 0.1 or more is at 136 cm⁻¹ (49% Nb and 40% Ca), and adds 0.12. The polar vibrations' mean frequency, weighted by what each adds and taken over inverse squares, is 262 cm⁻¹.", "Optical vibrations at Γ, without the longitudinal shift, run from 125 to 832 cm⁻¹, and number 57. The lowest one's kinetic energy is 46% Nb, 33% Ca and 18% O, and the highest one's 100% O. With the field that a long polar wave brings, the polar vibrations reach 804 cm⁻¹ at most, so the highest frequency is still the 832 of one that isn't polar."]}, "run_times": {"this_calculation": ["Our DFT code, LDA DFPT Γ-point phonons, permittivity and Born charges with their ground state (20 atoms, 48 k-points, 288-point k-mesh for the field's response in a reduced basis): 1.7 min on 16 vCPUs (AMD EPYC)."]}}